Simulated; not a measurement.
{"formula": "NaMn(SeO4)2", "space_group": "C2/m", "property": "effective masses", "method": {"name": "r²SCAN without spin–orbit coupling or phonons, as the bare bands' conductivity masses, averaged over each edge's carriers at 300 K", "program": "The DFT code and BoltzTraP2 26.3.1"}, "notes": ["A carrier's mass is the harmonic mean over directions.", "The distance to the next band is the least at one k-point, among the states within 0.1 eV of the edge.", "The masses are averaged over magnetic domains.", "The moments are held in their order, which a real crystal may have lost at 300 K. Another order, even of nearly the same energy, can halve or double a heavy mass.", "Values are capped at 50 mₑ. A heavier mass is only rough, and the interpolation's noise can make it far too light.", "The remaining notes are on the crystal's structure and ground state.", "r²SCAN can choose the wrong magnetic order, or give one to a crystal that really has none."], "caution": "Some of these results are doubtful; see the notes after them.", "structure": {"cell": {"a": 7.973, "b": 5.529, "c": 7.171, "beta": 94.07}, "sites": [["Na", "2a", 0, 0, 0], ["Mn", "2c", 0, 0, 0.5], ["Se", "4i", 0.3683, 0, 0.7292], ["O", "4i", 0.2345, 0, 0.5375], ["O", "4i", 0.2853, 0, 0.9267], ["O", "8j", 0.0137, 0.2556, 0.2893]], "relaxed_in": "r²SCAN", "starting_structure": "a calculated one, made by putting other elements into a structure from the Materials Project or the Crystallography Open Database and relaxing it with the learned potential PET-OMat"}, "values": {"electron_mass_mₑ": 9.9, "electron_masses_by_direction_mₑ": {"along b": 4.3, "along a": 16, "normal to the ab plane": "over 50"}, "electron_density_of_states_mass_mₑ": 13, "effective_density_of_conduction_states_at_300_K_per_cm3": 1.1e+21, "distance_to_the_next_conduction_band_of_its_spin_eV": 1.13, "hole_mass_mₑ": 33, "hole_masses_by_direction_mₑ": {"at 12° from c": 20, "along b": 35, "at 12° from the normal to the bc plane": "over 50"}, "hole_density_of_states_mass_mₑ": 17, "effective_density_of_valence_states_at_300_K_per_cm3": 1.8e+21, "distance_to_the_next_valence_band_of_its_spin_eV": 1.01}, "ground_state": {"method": "r²SCAN", "program": "dft", "energy_above_hull_meV_per_atom": 54, "magnetic_order": "antiferromagnetic"}, "notes_on_the_results": {"notes": ["Electrons: 4.29 mₑ along b, 15.7 along a and 180 normal to the ab plane, with a harmonic mean of 9.92. Their density-of-states mass, with all bands and valleys, is 12.5 mₑ. At the edge's own wavevector, the next band of its spin lies 1.39 eV higher. Among the states within 0.1 eV of the edge, that vertical distance falls to about 1.13 eV.", "Holes: 19.7 mₑ at 12° from c, 34.8 along b and 89 at 12° from the normal to the bc plane, with a harmonic mean of 33.1. Their density-of-states mass, with all bands and valleys, is 17.5 mₑ. At the edge's own wavevector, the next band of its spin lies 1.06 eV lower. Among the states within 0.1 eV of the edge, that vertical distance falls to about 1.01 eV.", "The gap of these bands, 1.08 eV, is well under HSE06's, 2.93, but HSE06 can overstate the gaps of such compounds, so either may be the nearer.", "The magnetic cell is twice as large as the crystal's primitive cell. That folds the bands, so the next band can be the same one, brought from another wavevector.", "The remaining notes are on the crystal's structure and ground state.", "Without a U, the gap in r²SCAN of a compound with moments on an open d shell can be several times too narrow."], "on_the_method": {"known_error": "We have no test on magnets or on bands as narrow as its electrons' and holes', whose masses depend strongly on the functional, and whose real carriers often hop as small polarons."}}, "run_times": {"this_property": ["r²SCAN single point with band energies, 5 runs (24 atoms, 128 k-points, spin-polarised): from 10 s (bands at 1 k-point) to 78 s (bands at 320 k-points) on 16 vCPUs, summing to 4.2 min.", "BoltzTraP2, band interpolation and Boltzmann transport (24 atoms, 4 bands, 363 irreducible k-points): 3 s on 4 vCPUs (Intel Xeon).", "Together these used 67 vCPU-minutes."]}}